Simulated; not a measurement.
{"formula": "Sr3AlV2O9", "space_group": "P-3m1", "property": "optical response and colour of a metal", "method": {"name": "r²SCAN+U (U = 1 eV on V)", "program": "dft", "known_error": "In our tests on 21 metals, its reflectance near 633 nm missed the measured one by 4 percentage points in the median, but by 19 to 28 in copper, TiN and AuAl₂, and in an earlier test by 38 in VN."}, "notes": ["The spectrum is that of independent particles, without local fields or spin–orbit coupling. The free electrons' damping isn't calculated, but taken as 0.1 eV. The transitions between bands are smeared by 0.1 eV, and their lifetimes, which would smooth peaks and dips, are left out.", "A reflectance is a flat surface's at normal incidence, and the colour is that of its mirror reflection in daylight. They and ε are means over polarisations. The film is free-standing and has that mean ε, and the sunlight is AM1.5G. The sphere is far smaller than the wavelength, and a value for a range is a mean over photon energy.", "These are the figures of the magnetic order that is given, and can change much with that order. The plasma energy and colour can be far off if the moments are false.", "The lowest plasmon is taken as the first energy at which ε₁ rises through zero with an ε₂ under 2, or under 5 if that zero is sharp. The strongest peak of energy loss can lie far higher.", "The remaining notes are on the crystal's structure and ground state.", "r²SCAN+U can choose the wrong magnetic order, or give one to a crystal that really has none.", "A U can give moments to a compound with one d electron that really has none, as it does the metal SrVO₃, and VO₂, whose ions really pair."], "caution": "The crystal's structure or ground state is in some doubt; see the notes after the results.", "values": {"unscreened_plasma_energy_of_free_electrons_eV": 1.75, "least_unscreened_plasma_energy_over_polarisations_eV": 1.2, "polarisation_of_plasmon_and_onset": "across c", "lowest_plasmon_eV": 1.02, "interband_onset_eV": null, "width_of_clear_window_above_plasmon_eV": 1.25, "reflectance_percent": {"450 nm": 27, "550 nm": 22, "633 nm": 18, "650 nm": 17}, "permittivity_at_633_nm": {"ε1": 6.0, "ε2": 0.11}, "interband_ε2": {"0.5 eV": 2.9, "0.75 eV": 4.4, "1 eV": 1.4, "1.25 eV": 0.22, "1.5 eV": 0.01, "2 eV": 0.11, "3 eV": 5.4, "5 eV": 3.4}, "colour_CIELAB": {"L*": 53, "a*": -2, "b*": -9, "C*": 9}, "sunlight_absorbed_by_an_opaque_piece_percent": 78, "daylight_through_a_10_nm_film_percent": 81, "width_of_hyperbolic_range_eV": 0.0, "absorption_of_a_small_sphere_in_water_um2_per_um3": {"400 to 700 nm": 5.3, "700 to 1350 nm": 3.2}, "mean_interband_ε2_from_800_to_2500_nm": 1.9}, "structure": {"cell": {"a": 5.385, "c": 6.611}, "sites": [["Sr", "1a", 0, 0, 0], ["Sr", "2d", "1/3", "2/3", 0.3324], ["Al", "1b", 0, 0, 0.5], ["V", "2d", "1/3", "2/3", 0.8253], ["O", "3e", 0.5, 0, 0], ["O", "6i", 0.1671, 0.8329, 0.6671]], "relaxed_in": "r²SCAN+U (U = 1 eV on V)", "starting_structure": "a calculated one from the Alexandria database"}, "ground_state": {"method": "r²SCAN+U", "program": "dft", "energy_above_hull_meV_per_atom": 56, "magnetic_order": "ferromagnetic", "kind_of_order_is_decided_in_this_method": false}, "notes_on_the_results": {"notes": ["The free electrons' plasma energy is 1.75 eV (2.0 across c and 1.2 along c). The plasmon is given for light polarised across c, where the crystal conducts best. With the transitions between bands, the lowest plasmon lies at 1.02 eV, where that polarisation's ε₁ rises through zero and ε₂, with the free electrons' part, is 0.99. By axis, the lowest plasmons are: 1.02 eV across c and none under 8 eV (a zero at 0.43 eV is too damped) along c.", "Up to 8 eV, the mean ε₂ of the transitions between bands has local peaks of 5.8 at 3.2 eV, 5.0 at 5.3 eV and 2.8 at 7.3 eV. For light polarised across c, the ε₂ of the transitions between bands is already over 1 at 0.3 eV, the lowest energy that is looked at, so no onset is given. But it falls under 1 higher up. Counting only energies below 5 eV, it stays there longest from 0.94 eV, and that stretch ends at 2.27 eV. It stays under 1 from the plasmon up to 2.27 eV, which is a clear window of 1.25 eV.", "At 633 nm, depending on the polarisation, it reflects 17% across c and 19% along c, a contrast of 2 points.", "Between 0.5 and 5 eV, a small sphere of it in water absorbs with its most prominent peak at 0.82 eV, where its cross-section for each volume is 27 μm² per μm³ and ε is −2.8 + 2.3i for the polarisation that absorbs most. The sphere's plasmon needs ε₁ near −3.5 and a small ε₂.", "From 0.44 eV to 0.76 eV, ε₁ is negative for one polarisation and positive for another. But to count as hyperbolic it has to be larger in size than ε₂ in both, and no such range is 0.05 eV wide. Within that stretch it comes nearest at 0.52 eV, where ε is −12 + 4.5i across c and 4.5 + 6.6i along c.", "The remaining notes are on the crystal's structure and ground state.", "The magnetic order is undecided, since the lowest states are too close to rank with confidence.", "The V ions lie on a symmetry axis and, by a rough count from the net moment, may have their d level partly filled, and no run started from a Jahn–Teller distortion that alternates from ion to ion. So r²SCAN+U could have missed a gap that needs such a distortion, or an order of the orbitals or charges.", "The ground state's Fermi level lies about 0.5 eV above a gap of about 1.0 eV, with 1 electron between them for every 15 atoms.", "The crystal comes out as a metal with its U, which suits insulators: a U favours moments, and an order of charges or orbitals that would open a gap can be missed."]}, "run_times": {"this_property": ["r²SCAN+U single point with independent-particle optics (15 atoms, 1,152 k-points, 139 bands, k·p interpolation between the k-points, spin-polarised): 83 s on 16 vCPUs (AMD EPYC)."]}}